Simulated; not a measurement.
{"formula": "Ta2NbC3", "space_group": "Immm", "property": "surface energy and work function", "of": {"face": "(1 0 3)", "termination": "Ta2NbC3, with Ta2NbC3 at 2.23 Å beneath it as cut"}, "method": {"name": "r²SCAN on a slab", "program": "dft", "known_error": "In our r²SCAN tests, work functions were 0.2 eV too low on average and up to 0.7 (37 faces of 16 crystals), and five elements' mean surface energies within 21% of measurement; compounds' are untested."}, "notes": ["The surface stress is rough: in our test on one face of a metal, it went from 0.8 to 1.9 N/m with the mesh and the thickness.", "The cut breaks 20.0 Ta–Nb (3.15 to 3.18 Å), 16.7 Ta–Ta (3.13 to 3.17 Å), 13.4 Ta–C (2.22 to 2.23 Å), 6.7 Nb–C (2.25 Å) and 3.3 Nb–Nb (3.16 Å) bonds per nm², for the two new faces together.", "The slab is bare and stoichiometric. A learned potential (PET-OMat) chose its cut and starting positions, from which r²SCAN relaxed it. A reconstruction may have been missed, and no other thickness was tried.", "The values leave out spin–orbit coupling."], "values": {"surface_energy_J_per_m2": 1.68, "work_function_eV": 3.59, "tensile_surface_stress_averaged_over_directions_N_per_m": 4.6, "outer_atoms_move_out_from_slab_middle_A": {"C": 0.06, "Ta": -0.13, "Nb": -0.13}}, "structure": {"cell": {"a": 3.159, "b": 4.468, "c": 9.486}, "sites": [["Ta", "4i", 0, 0, 0.3349], ["Nb", "2a", 0, 0, 0], ["C", "2d", 0.5, 0, 0.5], ["C", "4j", 0.5, 0, 0.1697]], "relaxed_in": "r²SCAN", "starting_structure": "a calculated one from the Alexandria database", "slab": {"atoms": 30, "thickness_A": 11.2, "surface_cell": {"a": 4.47, "b": 7.07, "gamma": 108.4}}}, "ground_state": {"method": "r²SCAN", "program": "dft", "energy_above_hull_meV_per_atom": 13, "magnetic_order": "none"}, "run_times": {"this_property": ["The learned potential PET-OMat, first guess at the structure, which DFT may not use (6 atoms): 10 s on 4 vCPUs (AMD EPYC).", "The learned potential PET-OMat, screening and relaxations of candidate slabs, 3 runs (at most 112 atoms): from 32 s (1 face) to 97 s (14 faces) on 16 vCPUs, summing to 2.9 min.", "r²SCAN relaxation in a fixed cell (30 atoms, 81 k-points, cell with vacuum, 6 steps): 25 s on 16 vCPUs (AMD EPYC).", "r²SCAN single point (30 atoms, 104 k-points, cell with vacuum): 21 s on 16 vCPUs (AMD EPYC).", "r²SCAN single point (6 atoms, 3,016 k-points): 69 s on 4 vCPUs (Intel Xeon Platinum 8488C).", "r²SCAN relaxation in a fixed cell, 2 runs (cell with vacuum, 6 steps): 30 s (30 atoms, 81 k-points) and 33 s (36 atoms, 54 k-points) on 16 vCPUs (AMD EPYC).", "r²SCAN single point, 4 runs: from 12 s (6 atoms, 3,718 k-points) to 31 s (12 atoms, 1,638 k-points) on 16 vCPUs (AMD EPYC), summing to 1.7 min.", "Together these used 1.8 vCPU-hours.", "These runs were for 3 cuts of its faces together."]}}